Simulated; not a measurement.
{"formula": "LiTaO3", "space_group": "R3c", "property": "point defect", "of": {"defect": "W on Ta's site"}, "method": {"name": "DD-RSH-CAM supercell at one k-point, with the atoms relaxed from where r²SCAN left them after a search in PBEsol, and corrected for its size, with r²SCAN's changes of energy in a larger supercell of 190 atoms", "program": "VASP 6.6.1, with our DFT code for the band gap and the permittivities, and pydefect 0.10.1 for the correction", "known_error": "Seventeen donors' levels were 0.19 eV from measured ones on average, but the six deeper than 0.1 eV were 0.4 off and the worst 1.7; those tests had no larger supercell and no relaxation in the hybrid."}, "notes": ["Charges from +1 to −3 were calculated, in a supercell of 80 atoms whose images lie 10.3 Å apart. There, at one mean-value k-point, away from Γ, VASP relaxed 23 defect structures with PBEsol, and then, with r²SCAN, the best at each charge that the defect held. A relaxation stops, often at its first step in the second functional, once it is predicted to gain under 4 meV more in the first or 8 meV in the second, and that gain is counted. One that runs out of steps may have up to 50 meV left. The size correction (after Kumagai and Oba) uses a static permittivity of 33 to 39 by axis.", "VASP then relaxed the perfect cell and four of the defect's structures in DD-RSH-CAM, on the same lattice. The perfect cell's atoms moved by up to 0.04 Å, which gained 0.32 eV, and the defect's structures were given the same moves beforehand. The valence-band top is the perfect cell's highest level, moved by r²SCAN's step from its k-point to the true top. The gap of 6.68 eV is DD-RSH-CAM's by our DFT code on r²SCAN's structure, plus the 0.10 eV by which relaxing widened it at the cell's k-point. These values leave out spin–orbit coupling, which narrows the ground state's gap by 0.13 eV. DD-RSH-CAM's share of exact exchange falls from 100% at short range to 22% at long range, which is the inverse of the crystal's electronic permittivity, and is half way between at 0.3 Å. Where a band edge is made of d levels whose shell isn't full, DD-RSH-CAM's gap can be far too wide: by 1 to 3 eV in the monoxides from MnO to NiO (Liu et al., 2020, J. Phys.: Condens. Matter 32, 015502). In our tests it is 0.7 eV too wide in TiO₂, whose shell is empty, and in LiCoO₂, whose cobalt has no moment, it is 6.5 eV where HSE06 gives 4.2.", "Where W has a partly filled d or f shell, its levels are less sure, since its starting structures and spins are r²SCAN's, and a hybrid too can misplace such a shell.", "Each charge's spin was chosen in PBEsol, at a k-point that splits degenerate levels, so a higher one may be the true one. Only the nearest neighbours are listed, so longer bonds may be left out.", "The remaining notes are on the crystal's structure and ground state.", "In a wide-gap oxide of Ti, V, Nb, Ta, Mo or W, the gap in r²SCAN is typically 0 to 15% below the measured edge of absorption, by our tests.", "With spin–orbit coupling a gap in r²SCAN is usually too narrow, so it needn't be nearer the real one than the gap without."], "caution": "The crystal's structure or ground state is in some doubt; see the notes after the results.", "structure": {"cell": {"a": 5.136, "c": 13.8}, "sites": [["Li", "6a", 0, 0, 0], ["Ta", "6a", 0, 0, 0.2168], ["O", "18b", 0.0471, 0.3437, 0.2856]], "relaxed_in": "r²SCAN", "starting_structure": "a measured one from the Crystallography Open Database"}, "values": {"host_band_gap_eV": 6.68, "stable_charges": [1, 0, -1, -2], "transition_levels": [{"charges": "+1/0", "above_valence_band_eV": 4.57, "below_conduction_band_eV": 2.11}, {"charges": "0/-1", "above_valence_band_eV": 4.86, "below_conduction_band_eV": 1.82}, {"charges": "-1/-2", "above_valence_band_eV": 5.23, "below_conduction_band_eV": 1.45}], "capture_of_a_carrier": {"charge_before": 0, "captures": "hole", "zero_phonon_line_eV": 4.57, "relaxation_energy_eV": 1.25, "mean_phonon_energy_meV": 93, "huang_rhys_factor": 13.5, "classical_barrier_to_nonradiative_capture_eV": 2.19, "emission_peak_if_radiative_eV": 3.32, "emission_width_at_300_K_eV": 0.83}}, "ground_state": {"method": "r²SCAN", "program": "our DFT code", "energy_above_hull_meV_per_atom": 0, "magnetic_order": "none"}, "notes_on_the_results": {"notes": ["With r²SCAN, VASP also relaxed the states that are stable or nearly so in a larger supercell, of 190 atoms whose images lie 13.7 Å apart, and corrected them likewise. That changed their energies by +0.01 eV at +1, +0.03 eV at 0, +0.02 eV at −1 and −0.05 eV at −2. DD-RSH-CAM wasn't run in that cell, and its energies at those charges are given the same changes.", "As the Fermi level rises through the gap, the defect's charge goes from +1 to 0, then −1, then −2. (+1/0) lies 4.57 eV above the valence-band top and 2.11 eV below the conduction-band bottom. (0/−1) lies 4.86 eV above the valence-band top and 1.82 eV below the conduction-band bottom. (−1/−2) lies 5.23 eV above the valence-band top and 1.45 eV below the conduction-band bottom.", "Counting from the valence-band top, the study from r²SCAN's energies, in HSE06's gap of 5.4 eV, has (+1/0) at 4.20 eV; (0/−1) at 4.44 eV; (−1/−2) at 4.68 eV. That puts (+1/0) 1.19 eV, (0/−1) 0.95 eV and (−1/−2) 0.71 eV below HSE06's conduction-band bottom.", "At a charge of +1, it has 6 O at 1.81 to 2.03 Å, where Ta had 6 O at 1.89 to 2.07 Å. At a charge of 0, with one unpaired electron and 81% of the atoms' spin on one W, it has 6 O at 1.82 to 2.04 Å, where Ta had 6 O at 1.89 to 2.07 Å. At a charge of −1, with two unpaired electrons and 88% of the atoms' spin on one W, it has 6 O at 1.95 to 2.06 Å, where Ta had 6 O at 1.89 to 2.07 Å. At a charge of −2, with three unpaired electrons and 87% of the atoms' spin on one W, it has 6 O at 2.06 Å, where Ta had 6 O at 1.89 to 2.07 Å.", "The defect's own relaxation in DD-RSH-CAM gained 0.02 eV at +1, 0.04 eV at 0, 0.09 eV at −1 and 0.21 eV at −2.", "At a charge of 0 the defect can capture a hole from the valence-band top, which frees 4.57 eV. The atoms then move, by 2.2 amu^½ Å in mass-weighted distance, and give 1.25 eV to phonons, so the emission peaks at 3.32 eV. Of that relaxation, 0.43 eV is the correction for the cell's size, mostly for the ions' polarisation beyond it. The motion and its forces are only those within the cell. By the forces that set off that motion, the phonons' mean energy is 93 meV, and so the Huang–Rhys factor is 13. That makes the band 0.80 eV wide at half its height in the cold, and 0.83 eV at 300 K. The two states' parabolas cross 2.2 eV up, which is the classical barrier to capture without light. Any error in DD-RSH-CAM's gap passes into these energies. Stiff modes rule the phonons' mean energy, so the Huang–Rhys factor is a lower bound. This hybrid's light wasn't checked against measurement.", "The remaining notes are on the crystal's structure and ground state.", "Learned potentials relaxed some other structures of this formula and put them higher, and DFT didn't calculate them, so one may still be lower."]}, "run_times": {"this_property": ["Our DFT code, r²SCAN DFPT permittivity and Born charges with their ground state (10 atoms, 108 k-points, 108-point k-mesh for the density and further k-points of its own for the field's response): 15 s on 4 vCPUs (AMD EPYC 7R43).", "Our DFT code, RPA@r²SCAN dielectric matrix at one q-point with its ground state (10 atoms, 4 k-points, 943 empty bands, 150 eV screening cutoff): 4 s on 16 vCPUs (AMD EPYC).", "Our DFT code, DD-RSH-CAM single point (10 atoms, 4×4×4 k-mesh): 23 s on 16 vCPUs (Intel Xeon).", "Our DFT code, DD-RSH-CAM's screened stand-in single point with band energies (10 atoms, 4×4×4 k-mesh, bands at 3 k-points): 14 s on 16 vCPUs (AMD EPYC).", "Our DFT code, r²SCAN single point (10 atoms, 108 k-points): 4 s on 4 vCPUs (Intel Xeon 6975P-C).", "Our DFT code, HSE06 single point with band energies (10 atoms, 4×4×4 k-mesh, bands at 3 k-points): 14 s on 16 vCPUs (Intel Xeon).", "Our DFT code, r²SCAN single point with band energies (10 atoms, 6×6×6 k-mesh, bands at 4 k-points): 6 s on 4 vCPUs (AMD EPYC 9R45).", "Our DFT code, r²SCAN DFPT Γ-point phonons, permittivity and Born charges with their ground state (10 atoms, 108 k-points, 108-point k-mesh for the density and further k-points of its own for the field's response): 42 s on 4 vCPUs (Intel Xeon Platinum 8259CL).", "pydefect, finite-size charge corrections, 32 runs: 1 to 3 s each on 4 vCPUs, summing to 65 s.", "Its runs, timed or not, include those on the perfect crystal, and the semilocal search for the defect's structures."]}}